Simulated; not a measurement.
{"formula": "Mg6AuIn3", "space_group": "P2_1/m", "property": "plasma frequency and Fermi velocity", "method": {"name": "r²SCAN", "program": "The DFT code and BoltzTraP2 26.3.1", "known_error": "In our tests on 28 metals, its plasma frequencies missed the measured ones by 13% in the median and were mostly too high, most of all in the magnets Fe and FeSn, at 1.7 and 2.6 times the measured."}, "notes": ["BoltzTraP2 interpolated the bands from 7203 irreducible k-points. The sums over the Fermi surface are at 300 K, without spin–orbit coupling. The plasma frequency is Drude's, unscreened. All electrons are taken to have one mean free path λ, which isn't calculated. Correlations that make electrons heavier are left out."], "structure": {"cell": {"a": 9.638, "b": 4.46, "c": 10.035, "beta": 93.2}, "sites": [["Mg", "2e", 0.0483, 0.25, 0.4024], ["Mg", "2e", 0.295, 0.25, 0.0105], ["Mg", "2e", 0.3477, 0.25, 0.3069], ["Mg", "2e", 0.4482, 0.25, 0.6094], ["Mg", "2e", 0.6146, 0.25, 0.165], ["Mg", "2e", 0.847, 0.25, 0.8017], ["Au", "2e", 0.5703, 0.25, 0.8662], ["In", "2e", 0.157, 0.25, 0.7135], ["In", "2e", 0.7441, 0.25, 0.4949], ["In", "2e", 0.9491, 0.25, 0.0977]], "relaxed_in": "r²SCAN", "starting_structure": "a calculated one from the Alexandria database"}, "values": {"plasma_frequency_eV": 5.95, "rms_fermi_velocity_1e5_m_per_s": 8.92, "resistivity_times_mean_free_path_1e-16_ohm_m2": 13.2, "lowest_plasma_frequency_eV": 5.38, "highest_plasma_frequency_eV": 6.62, "resistivity_times_mean_free_path_along_best_axis_1e-16_ohm_m2": 11.2, "resistivity_times_mean_free_path_along_worst_axis_1e-16_ohm_m2": 15.5}, "ground_state": {"method": "r²SCAN", "program": "dft", "energy_above_hull_meV_per_atom": 36, "magnetic_order": "none"}, "notes_on_the_results": {"notes": ["The plasma frequency is 6.62 eV along b, 5.79 at 16° from the normal to the bc plane and 5.38 at 16° from c, with a root mean square of 5.95. On their own k-mesh, these sums have 0.37 states per eV and atom at the Fermi level.", "The resistivity times λ is 11.2 × 10⁻¹⁶ Ω m² along b, 13.6 at 12° from the normal to the bc plane and 15.5 at 12° from c, with a harmonic mean of 13.2."]}, "run_times": {"this_property": ["r²SCAN single point with band energies, 18 runs (20 atoms, 108 k-points): from 17 s (bands at 56 k-points) to 3.1 min (bands at 1,201 k-points) on 16 vCPUs, summing to 22 min.", "BoltzTraP2, band interpolation and Boltzmann transport, 5 runs (20 atoms, 12 bands): from 6 s (56 irreducible k-points) to 38 s (2,580 irreducible k-points) on 4 vCPUs (Intel Xeon), summing to 73 s.", "BoltzTraP2, band interpolation and Boltzmann transport (20 atoms, 12 bands, 7,203 irreducible k-points): 3.0 min on 32 vCPUs (AMD EPYC).", "Together these used 7.4 vCPU-hours."]}}